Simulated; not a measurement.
{"formula": "PbHfO3", "space_group": "Pm-3m", "property": "band gap", "method": {"name": "HSE06, without phonons or spin–orbit coupling, but for the values that name the coupling", "program": "dft", "known_error": "In our tests on 56 compounds of Tl, Pb or Bi, HSE06 without spin–orbit coupling missed the measured gap by 0.5 eV on average, and was usually too wide."}, "notes": ["The change that spin–orbit coupling makes to the gap is from HSE06 made self-consistent with it.", "In our tests on 16 gaps under 4 eV, HSE06 with the coupling was 0.2 eV narrower than measured on average, and it can be 1 eV narrower in an ionic crystal.", "The remaining notes are on the crystal's structure and ground state.", "A real form can lie above another if it is made at high pressure or temperature. DFT can also misrank two forms, as r²SCAN puts rutile above anatase, and hcp Co above bcc."], "caution": "The crystal's structure or ground state is in some doubt; see the notes after the results.", "structure": {"cell": {"a": 4.132}, "sites": [["Pb", "1a", 0, 0, 0], ["Hf", "1b", 0.5, 0.5, 0.5], ["O", "3c", 0, 0.5, 0.5]], "relaxed_in": "r²SCAN", "starting_structure": "a calculated one from the Materials Project"}, "values": {"band_gap_eV": 3.5, "gap_type": "direct", "valence_top_at": "X", "conduction_bottom_at": "X", "least_direct_gap_eV": 3.5, "band_gap_with_spin_orbit_eV": 3.12, "least_direct_gap_with_spin_orbit_eV": 3.12}, "measured": ["Measured on PbHfO3 (perovskite, Pbam): band gap 3.4 eV (optical measurement)."], "ground_state": {"method": "r²SCAN", "program": "dft", "energy_above_hull_meV_per_atom": 61, "band_gap_eV": 2.91, "band_gap_with_spin_orbit_eV": 2.51, "magnetic_order": "none"}, "notes_on_the_results": {"notes": ["The remaining notes are on the crystal's structure and ground state.", "Another structure of this formula, one from the Materials Project in space group Pbam, lies 42 meV per atom below the crystal."]}, "run_times": {"this_property": ["HSE06 single point (5 atoms, 128 k-points): 10 s on 16 vCPUs (Intel Xeon).", "HSE06 single point with band energies (5 atoms, 54 k-points, bands at 1 k-point): 4 s on 16 vCPUs (AMD EPYC).", "HSE06+SOC single point with band energies (5 atoms, 54 k-points, bands at 1 k-point): 24 s on 16 vCPUs (Intel Xeon).", "Together these used 10 vCPU-minutes."]}}